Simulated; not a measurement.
{"formula": "Pd2PtSn2", "space_group": "Cmc2_1", "property": "orbital make-up of the electronic states", "method": {"name": "r²SCAN, with Löwdin's projections of the states", "program": "our DFT code", "known_error": "In our tests on 61 crystals, our DFT code and VASP agreed within 0.05 eV on a centre and 1 point on a share nine times in ten, but another choice of orbitals often changes a share by 10 to 60% of itself, and typically moves a centre by 0.1 eV, or by 0.3 for an early metal's d and 0.7 for a metal's p."}, "notes": ["Our DFT code projects the states on free atoms' orbitals, made orthogonal by Löwdin's method, and our own script averages over energy, so counts and shares are approximate.", "A shell's centre is the mean energy of the middle 80% of its filled states, over all its element's atoms, and its marks are the means around their 10% and 90% points. Its count includes its share of the bonds, so a formally empty shell has one too.", "Energies are from the Fermi level, and states are counted down to −12 eV, or −17 for Sn 5s and Sn 5p. A shell may have gaps between its marks, so its centre is a mean and needn't be a level. Weight in a distant band can pull a mark far out, and the centre too.", "Densities of states are of both spins, and are converged to about 5%, except beside narrow peaks and in dips. Those at the Fermi level are averaged over about 0.1 eV, so beside a steep edge they take in its tail.", "The rest of the states lies in shells that aren't named, such as most elements' outer s, or in no orbital, as between the atoms. Most metals' empty p shells aren't projected on, so their neighbours' counts and shares take in part of that weight.", "These states are calculated without spin–orbit coupling, which would split Pt 5d and Sn 5p."], "structure": {"cell": {"a": 4.282, "b": 14.627, "c": 5.724}, "sites": [["Pd", "4a", 0, 0.0342, 0], ["Pd", "4a", 0, 0.1618, 0.4142], ["Pt", "4a", 0, 0.3616, 0.2586], ["Sn", "4a", 0, 0.2168, 0.9573], ["Sn", "4a", 0, 0.4456, 0.7951]], "relaxed_in": "r²SCAN", "starting_structure": "a calculated one from the Alexandria database"}, "values": {"filled_shells": {"Pd 4d": {"electrons_per_atom": 9.4, "centre_eV": -3.23, "lower_mark_eV": -5.1, "upper_mark_eV": -1.6}, "Pt 5d": {"electrons_per_atom": 9.1, "centre_eV": -3.42, "lower_mark_eV": -5.3, "upper_mark_eV": -1.6}, "Sn 5s": {"electrons_per_atom": 1.4, "centre_eV": -8.02, "lower_mark_eV": -10.1, "upper_mark_eV": -2.1}, "Sn 5p": {"electrons_per_atom": 2.6, "centre_eV": -3.97, "lower_mark_eV": -7.1, "upper_mark_eV": -0.7}}, "states_at_the_fermi_level_per_eV_per_atom": 0.34, "mean_states_per_eV_per_atom_in_ranges_from_the_fermi_level": {"−1.5 to 0 eV": 0.48, "−0.3 to 0 eV": 0.38, "0 to 0.3 eV": 0.29, "0 to 1.5 eV": 0.28}, "shares_at_the_fermi_level_percent": {"Sn 5p": 41, "Pd 4d": 24, "Pt 5d": 16, "Sn 5s": 10, "the rest": 10}, "states_at_the_fermi_level_per_eV_per_atom_of_its_element": {"Pd 4d": 0.21, "Pt 5d": 0.27, "Sn 5s": 0.082, "Sn 5p": 0.35}}, "ground_state": {"method": "r²SCAN", "program": "our DFT code", "energy_above_hull_meV_per_atom": 79, "magnetic_order": "none"}, "notes_on_the_results": {"notes": ["Within 1.5 eV of the Fermi level the density of states, per eV and atom and averaged over about 0.1 eV, is highest (0.75) at −1.30 eV. Within 1.5 eV of the Fermi level it is lowest (0.20) at +0.45 eV."]}, "run_times": {"this_property": ["Our DFT code, r²SCAN single point with density of states (10 atoms, 486 k-points, 3,072-point k-mesh for the density of states): 91 s on 16 vCPUs (AMD EPYC)."]}}